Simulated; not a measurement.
{"step": "MoI* + H* → Mo* + HI*", "face": "Mo₅Si₃(110)", "about": "Part of a network of reactions for the thermal atomic layer deposition of Mo5Si3 on itself. The slab was cut from the crystal at rev-vdW-DF2's lattice (a = 9.661, c = 4.905 Å), and is 6.8 Å thick, with its lowest 39% of atoms held and Si outermost. In rev-vdW-DF2 it had the lowest surface energy of 18 endings of 3 low-index faces that aren't polar, each in its smallest cell, at chemical potentials midway between those of the film's equilibria with its two neighbouring solids. In rev-vdW-DF2's tests of this slab with Cl, CO and an adatom, a finer k-mesh than the energies' moved an energy of adsorption by up to 0.01 eV (0.7%), a wider cell (where the site was the same) by 0.010 eV (0.5%), and more held layers by 0.11 eV (5.8%), where the percentages are of those energies' mean size.", "method": "Plane-wave PAW DFT in our DFT code. rev-vdW-DF2 made the structures and vibrations, from starts that learned potentials proposed, and r²SCAN+rVV10, optB88-vdW and RPBE are single points on those structures. optB88-vdW is close kin to rev-vdW-DF2, so their agreement shows little, and RPBE has no dispersion, so it binds large fragments too weakly. A star marks what is adsorbed. Each fragment is alone in its cell on a clean face, where a film that grows is crowded and rough. Energies are electronic, with no zero-point energy unless they say so. The slab is Mo30Si24, with its lowest 21 atoms held, in a cell of 1.01 nm² by 22.5 Å, with a dipole correction. Its k-mesh is 2×2 shifted for structures and 3×3 for energies, which are extrapolated from a Gaussian smearing of 0.2 eV. Each energy had a search for lower electronic states. rev-vdW-DF2's also tested for a magnet, and the other methods have spin only where it found one. Wavenumbers are with the slab held still, so by the reduced mass the stretch of a bond to one of its atoms is too low, by up to about half where that atom is much the lighter. Reactants and products are each at their lowest found, and apart, from runs that aren't among those timed here. Atoms count as bonded within 1.22 times the sum of their covalent radii plus 0.1 Å, and hollows of different stacking aren't told apart.", "search": "The learned potential PET-MAD began 36 scans and 80 guesses with the bonds half made, and refined the lowest, which it also tried at 24 other places. Another learned potential climbed from 32 copies of the lowest tops. DFT tried 1 of the lowest paths, and a lower one may exist. Moves between sites and conformers are taken to be faster than the step. One calculator jumped between all these structures, which is the likely cause of any warning on its trajectory's energy.", "known_errors": ["Against 15 barriers of small molecules on Ru, Rh, Ir and NiAl, derived from measurements (three are those of functionals that match molecular beams, one of them RPBE), the mean absolute error was 0.41 eV (46% of the mean size) in rev-vdW-DF2, 0.50 (55%) in r²SCAN+rVV10, 0.35 (39%) in optB88-vdW and 0.16 (18%) in RPBE. On average rev-vdW-DF2 put the 7 from the gas 0.56 eV (77%) too low, the 5 splittings on the surface 0.29 eV (31%) too low and the 3 recombinations 0.28 eV (22%) too high. In rev-vdW-DF2, 29 differences between them of over 0.2 eV (0.87 on average) were 58% off, and 86% had the right sign. So rev-vdW-DF2 missed our pass mark (0.2 eV and 25%, with differences under 50% off and 85% right in sign). RPBE met it. Trends between faces are barely tested. No measured case had a halogen, a precursor or a large ligand, or was on Mo or a silicide.", "In all 26 whole reactions that were checked against tabulated enthalpies (of metal halides, carbonyls and RuO₄), all four methods put the way from the gaseous precursor to the film too far uphill, by a mean 1.6 to 1.9 eV a molecule (47% to 57% of the mean size). Their spread doesn't show this error, and how it's shared among the steps is unknown.", "A random 162 steps were searched again on PET-MAD alone, about three times as hard and from another seed. In rev-vdW-DF2 its top was over 0.1 eV lower (about 14% of a typical barrier) in 24, and that much higher in 11. Only 10 of the lower ones were converged saddles that lead to the products, and those were at most 0.5 eV lower.", "As a test of the program alone, VASP made r²SCAN+rVV10 single points on the same structures for 1099 steps of smaller fragments without spin. Its barriers differed from our DFT code's by a mean 0.004 eV (0.6% of their mean size), and by at most 0.03."], "outcome": "On the lowest proposed path DFT couldn't converge this step's saddle, so the barrier is only an estimate, which may be too high or too low. The top is no stationary point: DFT relaxed it with its reacting coordinates held where PET-MAD's path was highest, and with springs on any other bond within the adsorbate that was about to part. ", "reaction_energy_eV": {"rev-vdW-DF2": 2.6, "r²SCAN+rVV10": 2.76, "optB88-vdW": 2.62, "RPBE": 2.52, "range": "0.24 eV, 9% of their mean size (0.16 eV without RPBE)", "signs": "agree"}, "in_rev-vdW-DF2": {"apart": {"MoI*": "Mo to 3 Mo and 3 Si; I to 2 Mo", "H*": "H to 2 Mo", "Mo*": "Mo to 3 Mo and 3 Si", "HI*": "I to 2 Mo"}, "at_the_top": {"bonds_to_the_slab_Å": {"Mo1–Si(s)": [2.36, 2.41, 2.41], "Mo1–Mo(s)": [2.85, 2.96, 3.0]}, "own_bonds_Å": {"I2–H3": 1.68}, "bader_charge_e": -0.06, "bader_charges_e": {"Mo1": 0.05, "I2": -0.06, "H3": -0.05}, "work_function_eV": {"clean": 4.92, "with_it": 4.78}, "d_band_centre_of_the_bonded_atoms_when_clean_eV": -0.35, "largest_move_of_a_slab_atom_Å": 0.15, "wavenumbers_cm-1": "12i 14 29 112 182 205 221 333 1684", "structure_Å": "Mo1 0.00 0.00 0.69; I2 -4.23 0.78 3.12; H3 -4.79 -0.04 1.75; Mo(s) 0.59 0.66 -2.02; Si(s) -1.13 -1.19 -1.00; Mo(s) -1.97 1.52 -0.99; Mo(s) 1.63 -1.82 -0.98; Si(s) 2.25 0.61 0.08; Si(s) 0.41 2.30 0.09"}}, "notes": ["In RPBE the top lies below the reactants or the products, so the barrier is only the rise to the higher of those."], "run_times": ["a search for a fragment's poses with the learned potential PET-MAD (56 atoms): 252 s on 16 vCPUs (Intel Xeon).", "a search for a step's saddles with the learned potential PET-MAD (57 atoms): 1,129 s on 16 vCPUs (AMD EPYC).", "rev-vdW-DF2 search for a saddle and its ends in our DFT code, with the learned potential PET-MAD choosing the steps, 2 runs (57 atoms): 863 to 1,771 s each on 16 vCPUs (AMD EPYC, Intel Xeon).", "rev-vdW-DF2 relaxation of a slab in our DFT code (54 atoms): 20 s on 16 vCPUs (AMD EPYC).", "rev-vdW-DF2 single point on a slab in our DFT code, with a search for lower electronic states, 3 runs (54 to 57 atoms): 14 to 134 s each on 16 vCPUs (AMD EPYC, Intel Xeon).", "r²SCAN+rVV10 single point on a slab in our DFT code, with a search for lower electronic states, 2 runs (54 to 57 atoms): 105 to 128 s each on 16 vCPUs (Intel Xeon).", "optB88-vdW single point on a slab in our DFT code, with a search for lower electronic states, 2 runs (54 to 57 atoms): 19 to 51 s each on 16 vCPUs (AMD EPYC, Intel Xeon).", "RPBE single point on a slab in our DFT code, with a search for lower electronic states, 2 runs (54 to 57 atoms): 16 to 67 s each on 16 vCPUs (AMD EPYC, Intel Xeon).", "searches for saddles and their ends with a learned potential, and not DFT (57 atoms): 31 s on one shared H100.", "rev-vdW-DF2 force constants of an adsorbate by finite differences in our DFT code (57 atoms): 159 s on 16 vCPUs (AMD EPYC)."]}